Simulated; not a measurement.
{"formula": "SrCa2SnH2", "space_group": "Cmcm", "property": "band gap", "method": {"name": "HSE06, without phonons or spin–orbit coupling, but for the values that name the coupling", "program": "dft", "known_error": "In our tests on 27 semiconductors to which it gave under 1 eV, HSE06 missed the measured gap by 0.2 eV on average."}, "notes": ["The change that spin–orbit coupling makes to the gap is from HSE06 made self-consistent with it."], "values": {"band_gap_eV": 0.45, "gap_type": "direct", "valence_top_at": "Γ", "conduction_bottom_at": "Γ", "least_direct_gap_eV": 0.45, "band_gap_with_spin_orbit_eV": 0.41, "least_direct_gap_with_spin_orbit_eV": 0.41}, "structure": {"cell": {"a": 8.922, "b": 11.808, "c": 5.355}, "sites": [["Sr", "4c", 0, 0.1191, 0.25], ["Ca", "8g", 0.1996, 0.394, 0.25], ["Sn", "4c", 0, 0.6871, 0.25], ["H", "8e", 0.1595, 0, 0]], "relaxed_in": "r²SCAN", "starting_structure": "a calculated one from the Open Quantum Materials Database"}, "ground_state": {"method": "r²SCAN", "program": "dft", "energy_above_hull_meV_per_atom": 18, "band_gap_eV": 0.32, "band_gap_with_spin_orbit_eV": 0.29, "magnetic_order": "none"}, "notes_on_the_results": {"notes": ["The coupling changes the ground state's gap by at most a third, and on average narrows its direct gaps by under a third of the least one, so the bands are taken not to be inverted by it."]}, "run_times": {"this_property": ["HSE06 single point with band energies, 2 runs (12 atoms, bands at 2 k-points): 14 s (36 k-points) and 26 s (54 k-points) on 16 vCPUs (Intel Xeon).", "HSE06 single point (12 atoms, 16 k-points): 9 s on 16 vCPUs (Intel Xeon).", "HSE06+SOC single point (12 atoms, 36 k-points): 2.3 min on 16 vCPUs (Intel Xeon).", "HSE06+SOC single point with band energies (12 atoms, 36 k-points, bands at 5 k-points): 2.3 min on 16 vCPUs (Intel Xeon).", "Together these used 86 vCPU-minutes."]}}